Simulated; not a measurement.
{"material": "amorphous SiO₂/largely crystalline HfO₂ with an oxide layer of Gd, at 10.9×10¹⁴ cations/cm²", "family": "thinner and thicker dipole layers between amorphous silica and largely crystalline hafnia", "design": {"dopant": "Gd", "codopant": null, "share": 50, "cations": 12}, "added_cations_1e14_per_cm2": {"Gd": 10.88}, "method": "Learned potentials made this structure. NEP89 quenched the two films, and PET-MAD relaxed them, and then, with every mass set to 25 u, melted the middle of the stack at 5000 K, held it at 3200 K for 4.5 ps, cooled it to 1400 K in 9 ps and then to 100 K, and relaxed it. r²SCAN in VASP at 420 eV (PAW, Γ point, dipole correction) then relaxed it for up to 12 steps, towards 0.12 eV/Å. Atoms tagged 0 stayed where the potentials put them, and those tagged 2 moved as one body. A threshold shift is the vacuum step of a blank, which is the same stack with a layer of HfO₂, less this stack's. The learned potential is poor for open 4f shells, so it melted Y in place of Gd, and only the DFT relaxation tells the two apart. There Gd is trivalent, with its 4f electrons held in the core, so their levels are left out of the gap. Our DFT code has no PAW file of Eu, Gd or Yb with 4f in the core, so VASP calculated these cells. The undoped ones are our DFT code's. The blank's layer has as many cations as this one. What HSE06 adds to the blank is taken from a blank with eight. No cell was tested for whether bonds still join the silica to the hafnia.", "check_against_measurements": "At this dose the method failed its check. With La, Al and Y, mean shifts from the blank were 0.37 V off, where predicting no shift gives 0.29, though the three came out in the measured order. From the stack with no layer, which wasn't the check's zero, they were 0.20 V off. The measured values were interpolated or scaled from other doses, and the other elements and quantities are unchecked at this one. Measured with Gd alone, in other stacks: about −0.35 V from a cap of unknown dose, though +0.11 V without the gate's silicon overlayer (Caraveo-Frescas et al., Applied Physics Letters, 2012).", "limits": "There is no silicon channel, gate metal or fixed charge, and the layer was put at the interface by hand. The potentials have no explicit long-range electrostatics. PET-MAD's energies favour large dipoles more than r²SCAN's do, so it probably exaggerates differences between layers. The slab's free faces can set its gap. The melt's height is fixed by an assumed volume for each oxide, which the added thickness mostly repeats.", "note": "This is one small glass. Its step scatters from glass to glass by 0.6 to 1.2 V, depending on the layer, so only the mean of many is a prediction. A state's shares are of its weight inside VASP's PAW spheres, and another division would give other shares.", "zero_of_the_shifts": "The blank only adds HfO₂ to HfO₂, which should shift nothing, yet its vacuum step lies 0.41 ± 0.05 V from that of the stack with no layer, for an unknown cause. So the zero of these shifts is unsure by about that much, and those from the blank were mostly more negative than the measured ones.", "threshold_shift_of_all_cells_V": {"mean": -0.701, "standard_error": 0.078, "cells": 128, "mean_from_the_stack_with_no_layer": -0.291}, "r2SCAN": {"vacuum_step_hafnia_less_silica_eV": -1.323, "slab_gap_eV": 3.763, "highest_filled_state_shares": {"O": 0.88, "Si": 0.0, "Hf": 0.0, "Gd": 0.12}, "lowest_empty_state_shares": {"O": 0.14, "Si": 0.0, "Hf": 0.86, "Gd": 0.0}, "threshold_shift_V": -0.555, "largest_force_left_eV_per_angstrom": 0.318, "dopants": {"Gd": {"effective_coordination_number": 5.23, "oxygen_bond_angstrom": 2.291, "share_of_its_oxygens_on_Si": 0.45, "share_of_its_oxygens_on_Hf": 0.42}}, "Si_O_Si_bridges": 41, "oxygens_on_one_Si": 14, "O_O_bonds": 0}, "structure_from_the_learned_potentials": {"cell_angstrom": [10.5, 10.5, 31.0], "elements": "O O O O O O Si O O O O Si O Si O O O O O O Si Si O O O Si O O Si Si O O Si O O O Si Si O O O Si O Si O Si O O O O O Si Si Si O O Si Si O Si O Si O Si O O O Si O O O Si O O O Hf O O O Hf Hf Hf O O O Hf Hf O O O O O O O O O O O Hf O O Hf O Hf O Hf O O Hf Hf O O Hf O O Hf Hf Hf O O O O O Hf Hf Hf O O O O O O Hf O O O Hf Hf O O Hf Hf O O O Gd Gd O Gd Gd O Gd Gd O O Gd O O O O Gd O O O O O O Gd Gd Gd O O O Gd", "tags": "100011010110110101000100011010111101001101001011100110001101101100100010121122221211212212122221111112212112212121122112222121111212211211122212111111111111111111111111111111", "positions_angstrom": [[3.75, 6.897, 15.936], [0.661, 9.747, 8.355], [6.392, 0.08, 6.09], [7.056, 6.276, 7.98], [9.674, 1.65, 11.995], [6.499, 4.544, 9.799], [3.548, 4.322, 8.602], [4.741, 0.971, 12.894], [1.014, 5.761, 5.732], [1.752, 9.283, 10.903], [7.5, 4.724, 18.045], [2.032, 4.522, 6.031], [7.004, 4.991, 12.386], [7.012, 9.373, 10.094], [0.21, 8.219, 6.237], [8.587, 2.223, 9.706], [8.786, 9.761, 7.08], [3.492, 5.486, 9.748], [6.623, 9.384, 8.504], [3.448, 2.837, 9.249], [7.683, 5.137, 8.911], [0.07, 4.5, 16.692], [4.848, 4.446, 7.633], [6.923, 8.059, 6.155], [3.56, 4.6, 5.379], [10.4, 6.062, 9.692], [6.638, 3.04, 16.278], [0.083, 6.417, 8.144], [1.549, 10.269, 9.626], [8.781, 2.547, 8.104], [7.232, 8.098, 11.005], [2.331, 5.389, 12.253], [5.876, 1.06, 11.792], [7.449, 0.803, 12.282], [0.452, 0.403, 5.977], [1.354, 3.05, 12.162], [10.4, 6.648, 6.534], [6.131, 1.59, 6.658], [0.671, 4.711, 10.234], [10.019, 8.965, 12.728], [1.228, 3.154, 5.582], [0.909, 4.605, 11.858], [7.602, 1.926, 7.217], [0.953, 1.858, 6.543], [0.148, 7.238, 10.698], [5.069, 4.354, 6.026], [8.779, 5.749, 9.95], [5.697, 10.262, 10.773], [6.22, 2.49, 11.147], [2.431, 1.623, 7.153], [10.278, 2.245, 7.597], [0.78, 1.596, 11.806], [8.542, 1.178, 10.97], [3.51, 1.493, 8.345], [5.62, 2.829, 5.706], [5.017, 1.381, 7.811], [7.699, 4.238, 16.48], [6.171, 4.12, 11.323], [8.871, 6.285, 6.047], [3.708, 5.563, 11.364], [0.934, 1.152, 10.238], [7.275, 6.494, 6.388], [1.43, 3.995, 15.945], [1.069, 9.303, 12.486], [2.263, 4.556, 7.643], [8.531, 4.134, 7.973], [8.387, 10.279, 10.185], [10.399, 9.663, 6.91], [6.222, 5.468, 5.634], [3.064, 0.186, 9.154], [2.201, 8.506, 13.312], [7.186, 9.444, 6.969], [2.401, 1.326, 19.851], [4.069, 10.179, 25.608], [2.661, 3.89, 19.73], [4.005, 10.332, 19.887], [9.305, 2.532, 23.607], [7.565, 7.738, 25.563], [7.571, 10.181, 25.611], [5.816, 3.78, 25.191], [9.516, 2.711, 21.544], [7.568, 1.121, 24.086], [7.448, 0.804, 18.305], [7.493, 1.622, 21.796], [4.066, 2.486, 25.558], [5.574, 2.587, 21.51], [4.071, 6.366, 24.085], [9.318, 0.002, 23.797], [6.433, 7.755, 16.997], [4.065, 4.929, 25.616], [4.015, 3.89, 21.848], [2.311, 2.526, 23.606], [0.571, 4.926, 25.621], [9.313, 7.78, 23.605], [5.82, 0.003, 23.794], [0.666, 1.303, 21.889], [8.784, 4.293, 20.682], [0.332, 4.067, 18.237], [4.069, 5.358, 20.351], [7.679, 9.197, 21.769], [2.184, 9.316, 19.815], [5.82, 9.031, 25.183], [5.814, 2.529, 23.603], [5.876, 8.122, 21.489], [7.566, 4.93, 25.62], [2.396, 2.667, 21.446], [6.005, 9.656, 20.002], [0.561, 2.484, 25.561], [9.315, 3.78, 25.195], [4.637, 7.222, 17.62], [5.82, 5.25, 23.801], [5.99, 4.195, 20.303], [7.568, 6.369, 24.091], [4.476, 5.282, 18.268], [4.428, 6.845, 12.01], [2.322, 9.028, 25.184], [0.572, 6.363, 24.088], [0.61, 0.108, 20.092], [0.713, 3.812, 21.555], [2.327, 7.775, 23.599], [7.56, 2.487, 25.564], [4.075, 7.736, 25.556], [9.319, 5.253, 23.808], [2.26, 7.988, 21.44], [4.068, 1.117, 24.083], [9.359, 8.024, 21.429], [9.208, 6.781, 19.757], [9.432, 1.518, 19.978], [0.535, 9.168, 21.652], [0.576, 7.734, 25.555], [4.034, 1.292, 21.96], [2.32, 5.248, 23.798], [9.319, 9.032, 25.188], [4.119, 6.645, 21.969], [9.334, 9.486, 19.797], [0.569, 10.175, 25.614], [7.532, 5.635, 19.971], [7.759, 0.173, 20.252], [4.046, 9.114, 21.51], [2.316, 10.5, 23.795], [0.567, 1.116, 24.088], [2.317, 3.779, 25.191], [0.522, 6.665, 21.912], [5.821, 7.778, 23.599], [10.297, 5.241, 12.786], [8.51, 7.354, 16.157], [2.058, 2.581, 17.949], [3.989, 2.27, 16.918], [4.108, 9.006, 12.426], [6.205, 9.982, 17.102], [1.358, 0.444, 12.781], [4.943, 2.315, 14.931], [9.183, 1.069, 17.122], [4.602, 4.261, 11.676], [2.438, 6.585, 19.965], [0.53, 5.356, 20.042], [6.182, 0.504, 15.255], [8.029, 7.527, 14.085], [9.214, 3.524, 16.312], [8.478, 9.687, 16.101], [2.619, 5.526, 14.734], [0.594, 0.854, 17.967], [7.416, 5.471, 15.525], [5.207, 1.672, 19.717], [5.63, 8.552, 13.78], [7.505, 6.613, 21.854], [5.724, 6.869, 19.86], [5.98, 6.302, 13.898], [5.505, 3.286, 18.194], [7.496, 9.679, 13.969], [4.44, 4.509, 14.495], [4.293, 9.231, 18.102], [10.234, 6.041, 16.46], [8.987, 6.988, 12.078]]}, "structure_after_r2SCAN": {"cell_angstrom": [10.5, 10.5, 31.0], "elements": "O O O O O O Si O O O O Si O Si O O O O O O Si Si O O O Si O O Si Si O O Si O O O Si Si O O O Si O Si O Si O O O O O Si Si Si O O Si Si O Si O Si O Si O O O Si O O O Si O O O Hf O O O Hf Hf Hf O O O Hf Hf O O O O O O O O O O O Hf O O Hf O Hf O Hf O O Hf Hf O O Hf O O Hf Hf Hf O O O O O Hf Hf Hf O O O O O O Hf O O O Hf Hf O O Hf Hf O O O Gd Gd O Gd Gd O Gd Gd O O Gd O O O O Gd O O O O O O Gd Gd Gd O O O Gd", "tags": "100011010110110101000100011010111101001101001011100110001101101100100010121122221211212212122221111112212112212121122112222121111212211211122212111111111111111111111111111111", "positions_angstrom": [[3.9, 6.779, 15.617], [0.661, 9.747, 8.355], [6.392, 0.08, 6.09], [7.056, 6.276, 7.98], [9.672, 1.559, 11.992], [6.481, 4.573, 9.78], [3.548, 4.322, 8.602], [4.581, 0.901, 12.622], [1.014, 5.761, 5.732], [1.715, 9.236, 10.873], [7.456, 4.326, 17.739], [2.032, 4.522, 6.031], [6.972, 4.97, 12.365], [7.035, 9.355, 10.077], [0.21, 8.219, 6.237], [8.579, 2.233, 9.704], [8.786, 9.761, 7.08], [3.474, 5.519, 9.707], [6.623, 9.384, 8.504], [3.448, 2.837, 9.249], [7.683, 5.137, 8.911], [-0.013, 4.172, 16.321], [4.848, 4.446, 7.633], [6.923, 8.059, 6.155], [3.56, 4.6, 5.379], [10.417, 6.03, 9.686], [6.506, 2.965, 15.811], [0.083, 6.417, 8.144], [1.553, 10.249, 9.614], [8.781, 2.547, 8.104], [7.244, 8.138, 11.075], [2.29, 5.367, 12.165], [5.808, 1.05, 11.619], [7.383, 0.874, 12.126], [0.452, 0.403, 5.977], [1.369, 2.98, 12.136], [10.4, 6.648, 6.534], [6.131, 1.59, 6.658], [0.635, 4.633, 10.192], [9.941, 8.95, 12.698], [1.228, 3.154, 5.582], [0.9, 4.52, 11.809], [7.602, 1.926, 7.217], [0.953, 1.858, 6.543], [0.173, 7.148, 10.758], [5.069, 4.354, 6.026], [8.786, 5.739, 9.936], [5.699, 10.228, 10.659], [6.076, 2.51, 11.04], [2.431, 1.623, 7.153], [10.278, 2.245, 7.597], [0.779, 1.529, 11.807], [8.546, 1.156, 10.924], [3.51, 1.493, 8.345], [5.62, 2.829, 5.706], [5.017, 1.381, 7.811], [7.636, 4.056, 16.122], [6.13, 4.13, 11.29], [8.871, 6.285, 6.047], [3.679, 5.593, 11.32], [0.93, 1.121, 10.235], [7.275, 6.494, 6.388], [1.379, 3.718, 15.609], [1.006, 9.216, 12.441], [2.263, 4.556, 7.643], [8.531, 4.134, 7.973], [8.424, 10.255, 10.133], [10.399, 9.663, 6.91], [6.222, 5.468, 5.634], [3.064, 0.186, 9.154], [2.11, 8.397, 13.283], [7.186, 9.444, 6.969], [2.196, 0.939, 19.449], [3.876, 9.773, 25.129], [2.463, 3.524, 19.283], [3.81, 9.982, 19.527], [9.113, 2.126, 23.128], [7.373, 7.332, 25.084], [7.379, 9.775, 25.132], [5.624, 3.374, 24.712], [9.318, 2.291, 21.067], [7.375, 0.715, 23.607], [7.091, 0.563, 17.94], [7.312, 1.221, 21.322], [3.874, 2.08, 25.079], [5.369, 2.208, 21.063], [3.879, 5.96, 23.606], [9.126, -0.404, 23.318], [6.394, 7.559, 16.758], [3.873, 4.523, 25.137], [3.809, 3.479, 21.384], [2.119, 2.12, 23.126], [0.379, 4.52, 25.141], [9.121, 7.374, 23.126], [5.628, -0.403, 23.314], [0.433, 0.895, 21.413], [8.596, 3.919, 20.312], [0.104, 3.491, 17.81], [3.87, 4.954, 19.899], [7.52, 8.796, 21.313], [2.01, 8.94, 19.389], [5.628, 8.625, 24.704], [5.622, 2.123, 23.124], [5.681, 7.762, 21.066], [7.374, 4.524, 25.141], [2.192, 2.283, 20.996], [5.774, 9.352, 19.717], [0.369, 2.078, 25.082], [9.123, 3.374, 24.716], [4.645, 6.98, 17.403], [5.627, 4.844, 23.322], [5.824, 3.844, 19.929], [7.376, 5.963, 23.612], [4.349, 4.941, 17.862], [4.389, 6.868, 11.978], [2.13, 8.622, 24.704], [0.38, 5.957, 23.609], [0.432, -0.297, 19.606], [0.511, 3.388, 21.072], [2.135, 7.369, 23.12], [7.368, 2.081, 25.084], [3.883, 7.33, 25.077], [9.127, 4.847, 23.329], [2.068, 7.596, 20.985], [3.876, 0.711, 23.604], [9.178, 7.64, 20.974], [9.002, 6.417, 19.301], [9.216, 1.149, 19.439], [0.338, 8.758, 21.168], [0.384, 7.328, 25.076], [3.841, 0.887, 21.518], [2.127, 4.842, 23.319], [9.127, 8.626, 24.709], [3.949, 6.227, 21.509], [9.135, 9.112, 19.318], [0.377, 9.769, 25.135], [7.36, 5.255, 19.605], [7.556, -0.222, 19.8], [3.83, 8.698, 21.108], [2.124, 10.094, 23.315], [0.375, 0.71, 23.609], [2.125, 3.373, 24.712], [0.333, 6.265, 21.453], [5.628, 7.372, 23.12], [10.302, 5.094, 12.796], [8.565, 7.27, 16.116], [1.956, 2.135, 17.499], [3.938, 1.838, 16.48], [4.059, 9.017, 12.431], [5.957, 9.815, 16.469], [1.338, 0.356, 12.771], [4.819, 2.228, 14.503], [8.99, 0.975, 16.928], [4.562, 4.292, 11.626], [2.277, 6.214, 19.514], [0.348, 4.955, 19.546], [6.323, 0.559, 14.789], [7.999, 7.432, 14.025], [9.105, 3.328, 15.823], [8.38, 9.567, 15.873], [2.504, 5.44, 14.571], [0.46, 0.415, 17.581], [7.428, 5.425, 15.367], [4.913, 1.35, 19.311], [5.557, 8.61, 13.894], [7.32, 6.23, 21.431], [5.568, 6.54, 19.418], [5.844, 6.323, 13.994], [5.432, 2.915, 17.779], [7.664, 9.591, 13.686], [4.32, 4.427, 14.311], [4.159, 8.94, 17.753], [10.29, 5.766, 16.313], [8.913, 6.79, 12.101]]}, "run_times": ["melt and quench of 2 cells with the learned potential PET-MAD, 64 runs (174 atoms): 2,160 to 6,438 s each on 4 vCPUs (AMD EPYC, Intel Xeon).", "r²SCAN relaxation in VASP, 128 runs (174 atoms): 1,332 to 7,507 s each on 16 vCPUs (AMD EPYC, Intel Xeon).", "HSE06 single point in VASP, 4 runs (174 atoms): 1,498 to 1,744 s each on 16 vCPUs (AMD EPYC)."]}